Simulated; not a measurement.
{"formula": "Sr2FeO4", "space_group": "P2_1/c", "property": "Bader charges", "method": {"name": "r²SCAN+U (U = 2.5 eV on Fe), with Bader's analysis of the density", "program": "our DFT code", "known_error": "In our tests on over 100 crystals, our DFT code's and VASP's mean charges of an element differed by 0.01 e in the median, and by about 0.3 e at most, in perchlorates, where our DFT code's match a calculation with all the electrons."}, "notes": ["A Bader charge is not an oxidation state: in a salt it's usually smaller, and in an alloy it also counts how the atoms share the space.", "Our own script averages the atoms' charges, and gives any maximum of the density on a bond between two like atoms of a non-metal or metalloid to those atoms.", "The remaining notes are on the crystal's structure and ground state.", "In our tests on oxides, the gap in r²SCAN with a U missed measured ones by 0.5 eV on average, and was about as often too wide as too narrow.", "r²SCAN+U can choose the wrong magnetic order, or give one to a crystal that really has none."], "caution": "The crystal's structure or ground state is in some doubt; see the notes after the results.", "structure": {"cell": {"a": 6.024, "b": 7.29, "c": 10.713, "beta": 117.36}, "sites": [["Sr", "4e", 0.0098, 0.0084, 0.3012], ["Sr", "4e", 0.3047, 0.6513, 0.5702], ["Fe", "4e", 0.351, 0.2204, 0.5852], ["O", "4e", 0.1293, 0.1728, 0.1294], ["O", "4e", 0.2771, 0.1537, 0.926], ["O", "4e", 0.2822, 0.5146, 0.0872], ["O", "4e", 0.3152, 0.7339, 0.8215]], "relaxed_in": "r²SCAN+U (U = 2.5 eV on Fe)", "starting_structure": "a guess, made by putting other elements into another crystal's structure, and relaxing or resizing it with learned potentials"}, "values": {"mean_charges_e": {"Sr": 1.62, "Fe": 1.75, "O": -1.25}, "mean_basin_volumes_Å3": {"Sr": 16.7, "Fe": 8.9, "O": 15.6}}, "ground_state": {"method": "r²SCAN+U", "program": "our DFT code", "energy_above_hull_meV_per_atom": 86, "magnetic_order": "antiferromagnetic"}, "notes_on_the_results": {"notes": ["The remaining notes are on the crystal's structure and ground state.", "The crystal lies 86 meV per atom above another structure of this formula, one from the Materials Project in space group I4/mmm."]}, "run_times": {"this_property": ["Our DFT code, r²SCAN+U single point with Bader charges (56 atoms, 48 k-points, spin-polarised): 98 s on 16 vCPUs (AMD EPYC)."]}}